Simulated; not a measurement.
{"formula": "Nb6MnGa", "space_group": "Pm-3", "property": "electric field gradients and quadrupole couplings", "method": {"name": "r²SCAN", "program": "dft", "known_error": "In our tests on 74 crystals, none a known magnet or with a U, 83 quadrupole couplings lay typically 10% from the measured ones, but small ones can be far off, and in four salts with nearly degenerate d orbitals Fe's Mössbauer splittings were mostly 1.6 to 3 times too large."}, "notes": ["The gradients are for atoms at rest. Vzz is the tensor's principal value of largest size. A coupling is the size of eQVzz/h, for the isotope's tabulated quadrupole moment Q (Stone, IAEA, INDC(NDS)-0833, 2021).", "The gradients are those of the magnetic state, whose order, uneven filling of the orbitals or slight distortion can give a site a gradient or an asymmetry that the structure's symmetry forbids. Where it makes a site's atoms differ, the largest is given. An NQR line leaves out the hyperfine field of that order, which would split it.", "The remaining notes are on the crystal's structure and ground state.", "r²SCAN can give a metal moments that are too large, or that the real one lacks, and can choose the wrong order."], "values": {"sites": {"Nb": {"Vzz_1e21_V_per_m2": 11.7, "asymmetry": 0.59, "Vzz_axis": "along ⟨100⟩ (towards a neighbouring Nb)", "isotope": "93Nb", "quadrupole_coupling_size_MHz": 90.5, "highest_NQR_line_MHz": 14.6}, "Mn": {"Vzz_1e21_V_per_m2": 0.0}, "Ga": {"Vzz_1e21_V_per_m2": 0.0}}}, "structure": {"cell": {"a": 5.159}, "sites": [["Nb", "6f", 0.2452, 0, 0.5], ["Mn", "1a", 0, 0, 0], ["Ga", "1b", 0.5, 0.5, 0.5]], "relaxed_in": "r²SCAN", "starting_structure": "a calculated one from the Alexandria database"}, "ground_state": {"method": "r²SCAN", "program": "dft", "energy_above_hull_meV_per_atom": 0, "magnetic_order": "ferrimagnetic"}, "notes_on_the_results": {"notes": ["By Löwdin's projections, Nb's d orbitals hold 4.37 electrons, and dxy + dx²−y² − (dxz + dyz)/2 − dz² is −0.24, with z along the axis of Vzz. These counts move charge from anions to cations, so they compare only between sites with like neighbours, and to about 0.03 electron. A positive imbalance makes Vzz more positive, but uneven p orbitals, which aren't counted, often outweigh it."]}, "run_times": {"this_property": ["r²SCAN single point with electric field gradients, 2 runs (8 atoms, spin-polarised): 27 s (1,372 k-points) and 36 s (2,662 k-points) on 16 vCPUs (AMD EPYC).", "r²SCAN single point (8 atoms, 686 k-points, spin-polarised): 44 s on 4 vCPUs (AMD EPYC).", "Together these used 20 vCPU-minutes."]}}